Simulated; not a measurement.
{"formula": "Ba3Sn11", "space_group": "Immm", "property": "Bader charges", "method": {"name": "r²SCAN, with Bader's analysis of the density", "program": "our DFT code", "known_error": "In our tests on over 100 crystals, our DFT code's and VASP's mean charges of an element differed by 0.01 e in the median, and by about 0.3 e at most, in perchlorates, where our DFT code's match a calculation with all the electrons."}, "notes": ["Sites are numbered by element in the order of the structure's list, and are given only where an element's atoms differ by 0.05 e or more.", "A Bader charge is not an oxidation state: in a salt it's usually smaller, and in an alloy it also counts how the atoms share the space.", "Our own script averages the atoms' charges, and gives any maximum of the density on a bond between two like atoms of a non-metal or metalloid to those atoms.", "Electrons between the atoms, as in an electride, count as an atom's unless the density has a maximum there.", "The values leave out spin–orbit coupling.", "The remaining notes are on the crystal's structure and ground state.", "r²SCAN puts grey tin, the reference for Sn, about 0.1 eV per atom too far below white tin, the metal (against the real difference in Mehl et al., arXiv:2010.07168). So a metal's formation energy can be about 0.1 eV too high for each Sn atom, as our fit to measured intermetallics also finds, with a wide scatter. That changes its energy above the hull only where elemental Sn is a competing phase."], "values": {"mean_charges_e": {"Ba": 1.26, "Sn": -0.34}, "charges_of_unlike_sites_e": {"Sn1": -0.14, "Sn2": -0.26, "Sn3": -0.38, "Sn4": -0.4}, "mean_basin_volumes_Å3": {"Ba": 29.8, "Sn": 32.8}}, "structure": {"cell": {"a": 5.291, "b": 11.29, "c": 15.062}, "sites": [["Ba", "2a", 0, 0, 0], ["Ba", "4i", 0, 0, 0.3098], ["Sn", "2d", 0.5, 0, 0.5], ["Sn", "4h", 0, 0.2029, 0.5], ["Sn", "8l", 0, 0.275, 0.1417], ["Sn", "8l", 0, 0.3605, 0.3394]], "relaxed_in": "r²SCAN", "starting_structure": "a calculated one from the Alexandria database"}, "ground_state": {"method": "r²SCAN", "program": "our DFT code", "energy_above_hull_meV_per_atom": 113, "magnetic_order": "none"}, "run_times": {"this_property": ["Our DFT code, r²SCAN single point with Bader charges (14 atoms, 288 k-points): 34 s on 16 vCPUs (Intel Xeon)."]}}